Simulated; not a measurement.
{"subject": "Diffusion of one Bi adatom on monolayer MoSe₂", "series": ["Adatoms on monolayer MoSe₂, in which the adatom changes", "Bi adatoms on free-standing monolayers, in which the monolayer changes"], "substrate": "The cell has Mo₁₆Se₃₂ and one adatom, in 13.22 × 13.22 Å at 60°, and is 18.8 Å high. The sheet is free-standing, with no atom held, and its unstrained r²SCAN+rVV10 lattice constant is 3.304 Å. The clean slab was relaxed in each semilocal method, also from one random shake, which found nothing lower by over 0.02 eV.", "method": {"r²SCAN+rVV10": "Plane-wave PAW in our DFT code, with a cutoff of 450 eV (the middle of a smooth one), 2 × 2 k-points centred on Γ, Gaussian smearing of 0.01 eV extrapolated to zero, and a dipole correction. Spin is collinear, with a free moment. Each site and saddle is converged to 0.03 eV/Å on DFT's own forces, and each saddle's DFT curvature along its path is negative or nearly zero, unless a doubt says otherwise. Forces had an SCF tolerance of 1e-6 eV an atom, which is looser than the default. Each energy had the default, and the program's search for lower electronic states.", "rev-vdW-DF2": "Converged in the same way at its own lattice constant (-0.0%), with a cutoff of 420 eV. Its points began at r²SCAN+rVV10's, and it had no search of its own for other sites or paths.", "PBEsol": "Converged in the same way at its own lattice constant (-1.1%), with a cutoff of 420 eV. Its points began at r²SCAN+rVV10's, and it had no search of its own for other sites or paths.", "HSE06+D3(BJ)": "Single points on r²SCAN+rVV10's structures, at 420 eV, with the search for lower electronic states. D3 has its published weights, under which its coefficients can jump along a path, so the barriers are HSE06's without it. Only each route's highest saddle was repeated.", "search": "The learned potential PET-MAD-S v1.6.0 and then PET-OMat-S v1.0.0, corrected to this case's 42 r²SCAN+rVV10 points, proposed the structures. From 7 unlike places it found 4 sites and traced 3 paths between sites. Exchange with the surface's atoms isn't covered. Every energy here is DFT's, but which sites a saddle joins, and the stability of each point in other directions, rest on that corrected potential.", "left_out": "The energies have no zero-point or thermal part, and no spin–orbit coupling. The cell is neutral, and the surface has no defects but those named."}, "known_errors": ["Against 87 measured barriers on flat faces, mostly of metals, r²SCAN+rVV10's median error is 26% (0.08 eV), more often too high than too low, which misses our mark of 20%. Between cases that share an adatom or a substrate and differ by over 0.1 eV, it has the right order in 169 of 186 pairs, with a mean error of 47% of the mean difference. The measurements have errors too, and those of different laboratories sometimes differ severalfold. Only 9 of them aren't on metals (Ge(001), Si(001), TiO2(110), graphene), and there the median error is 31% (0.09 eV), or 26% in PBEsol.", "Against 26 measured adsorption energies of metal atoms, nearly all on metals, r²SCAN+rVV10's median error is 26% (0.53 eV; always guessing the measured median gives 15%), and it binds too strongly in 21. That misses our mark of 10%.", "A harder search from other starts, begun on another potential, was made for 10 random cases of this sort. It changed 1 of 8 barriers by over 0.03 eV (+0.03 eV), and 1 more had a value in only one of the searches. Rearranged structures are only met by chance, and it met one over 0.1 eV below the usual search's lowest in none of those cases. In one its lowest site was 0.4 eV (15%) higher.", "In 5 random cases on sheets, a wider cell changed barriers by a mean of 0.01 eV (2% of their mean size) and at most 0.02 eV, and adsorption energies by a mean of 0.03 eV (1% of their mean size) and at most 0.08 eV. In 1 case the larger cell gave no barrier."], "meanings": "An adsorption energy is from the clean slab and the free atom, and is negative where the atom binds. A barrier for hopping is the highest saddle on the lowest route that was found from the adatom's lowest site to a copy of it, less that site's energy. A structure counts as rearranged, and not as a site, if an atom of the slab has left its place, or if the adatom lies over 2 Å below where it would touch the slab from above (by covalent radii).", "energies_eV": {"barrier for hopping, in the easiest direction": {"r²SCAN+rVV10": 0.024, "rev-vdW-DF2": 0.041, "PBEsol": 0.062, "HSE06": 0.007}, "adsorption energy": {"r²SCAN+rVV10": -0.331, "rev-vdW-DF2": -0.408, "PBEsol": -0.353, "HSE06+D3(BJ)": -0.59}}, "agreement_between_methods": ["The barrier for hopping spans 0.055 eV among these 4 methods, or 164% of their mean size.", "The adsorption energy spans 0.259 eV among these 4 methods, or 62% of their mean size.", "They agree on the sign of each energy that more than one of them gives."], "second_code": "r²SCAN+rVV10 single points in VASP, on our DFT code's structures in that functional, at 600 eV and with its own PAW datasets, put the barrier for hopping in the easiest direction at 0.023 eV. That is -0.001 eV (-3%) from our DFT code's, and VASP's largest force on a free atom is 0.04 eV/Å.", "rates_per_second": {"about": "At 25, 100, 250 and 400 °C, for crossing one copy of that saddle from the site that its barrier counts from, by transition-state theory with no tunnelling or recrossing. Every method takes r²SCAN+rVV10's prefactors, which treat the adatom alone, on a held slab, as a quantum harmonic oscillator. The prefactors haven't been checked against measurements, and an error of 0.1 eV in a barrier changes a rate 49-fold at 25 °C and 5.6-fold at 400 °C.", "hopping, in the easiest direction": {"prefactor": "4.8e11, 4.8e11, 4.8e11, 4.8e11 (from vibrations of 0.4, 0.4 and 0.9 THz at the site, and 0.4 and 0.8 THz across the saddle)", "note": "The barrier is under 3 kT from 25 °C in r²SCAN+rVV10, rev-vdW-DF2, PBEsol and HSE06. The motion is then no longer by separate hops, and the rate is only a scale.", "r²SCAN+rVV10": "1.9e11, 2.3e11, 2.8e11, 3.2e11", "rev-vdW-DF2": "9.7e10, 1.3e11, 1.9e11, 2.4e11", "PBEsol": "4.3e10, 6.9e10, 1.2e11, 1.6e11", "HSE06": "3.6e11, 3.8e11, 4.1e11, 4.2e11", "fastest_over_slowest": "8.5, 5.5, 3.4, 2.6"}}, "routes_in_r²SCAN+rVV10": {"barrier for hopping, in the easiest direction": "Routes of this height span the whole plane. On the corrected potential one of them has 4 moves, of 1.3, 0.7, 0.7 and 1.2 Å, and advances by (-3.3, 0.0) Å."}, "sites_and_saddles_in_r²SCAN+rVV10": {"lowest site": {"place": "a hexagon's centre", "nearest_neighbours_A": "3 Se at 3.53", "height_over_the_clean_slab's_outermost_atom_A": 2.97, "most_displaced_atom_of_the_slab": "Se, by 0.01 Å", "adatom's_Bader_charge_e": 0.12, "adatom's_Hirshfeld_moment_muB": 2.53, "cell's_moment_muB": 3.0, "highest_filled_and_lowest_empty_level_at_the_sampled_k_points_from_the_vacuum_eV": {"r²SCAN+rVV10": [-5.11, -3.81], "HSE06+D3(BJ)": [-5.25, -3.63]}, "atoms_around_the_adatom_A": "Bi 0.00 0.00 0.00; Se 0.00 1.91 -2.96; Se 1.66 -0.96 -2.96; Se -1.66 -0.96 -2.96; Se 3.30 1.91 -2.96; Se -3.31 1.91 -2.96; Se 0.00 -3.82 -2.96"}, "saddle of the hop": {"energy_over_the_lowest_site_eV": 0.024, "place": "0.5 Å from the site above Mo", "nearest_neighbours_A": "1 Se at 3.56, 1 Se at 3.57, 1 Se at 3.91", "height_over_the_clean_slab's_outermost_atom_A": 3.12, "most_displaced_atom_of_the_slab": "Se, by 0.01 Å", "adatom's_Bader_charge_e": 0.1, "adatom's_Hirshfeld_moment_muB": 2.62, "cell's_moment_muB": 3.0, "highest_filled_and_lowest_empty_level_at_the_sampled_k_points_from_the_vacuum_eV": {"r²SCAN+rVV10": [-5.19, -3.81], "HSE06+D3(BJ)": [-5.36, -3.61]}, "adatom's_rough_share_of_the_motion_along_the_path": 0.97, "atoms_around_the_adatom_A": "Bi 0.00 0.00 0.00; Se -0.40 -1.67 -3.12; Se 1.26 1.20 -3.12; Se -2.04 1.19 -3.11; Se 2.91 -1.67 -3.12; Mo -0.39 0.24 -4.77"}}, "clean_surface": {"band_edges_on_a_Γ_centred_3x3_mesh_from_the_vacuum_eV": {"r²SCAN+rVV10": [-5.58, -4.01], "HSE06+D3(BJ)": [-5.72, -3.81]}, "the_same_at_the_k_points_of_the_adatom's_runs,_which_can_miss_the_edges": {"r²SCAN+rVV10": [-5.69, -3.86], "HSE06+D3(BJ)": [-5.86, -3.64]}}, "free_atom": {"moment_muB": {"r²SCAN+rVV10": 3.0, "rev-vdW-DF2": 3.0, "PBEsol": 3.0, "HSE06+D3(BJ)": 3.0}}, "run_times": ["r²SCAN+rVV10 scan of a sheet's lattice constant in our DFT code (3 atoms): 17 s on 8 vCPUs (AMD EPYC).", "r²SCAN+rVV10 relaxation of a clean slab in our DFT code (48 atoms): 177 s on 16 vCPUs (AMD EPYC).", "search for sites and paths on the learned potential PET-MAD-S v1.6.0 (49 atoms): 30 s on 8 vCPUs (Intel Xeon).", "r²SCAN+rVV10 single points that steer the search in our DFT code, 5 runs (49 atoms): 14 to 34 s each on one H100.", "search for sites and paths on the learned potential PET-MAD-S v1.6.0, corrected to the DFT points so far, 2 runs (49 atoms): 82 to 118 s each on 8 vCPUs (Intel Xeon).", "r²SCAN+rVV10 points that settle a minimum, and its search for lower states, in our DFT code, 3 runs (49 atoms): 29 to 76 s each on one H100.", "r²SCAN+rVV10 points that settle a saddle, and its search for lower states, in our DFT code, 4 runs (49 atoms): 41 to 104 s each on one H100.", "search for sites and paths on the learned potential PET-OMat-S v1.0.0, corrected to the DFT points so far, 4 runs (49 atoms): 64 to 149 s each on 8 vCPUs (AMD EPYC, Intel Xeon).", "r²SCAN+rVV10 single point of a clean slab, with the search for lower states, in our DFT code (48 atoms): 176 s on 16 vCPUs (AMD EPYC).", "r²SCAN+rVV10 states of a free atom in our DFT code (1 atoms): 44 s on 8 vCPUs (AMD EPYC).", "r²SCAN+rVV10 single point of a clean slab, for its band edges, in our DFT code (48 atoms): 9 s on one H200.", "r²SCAN+rVV10 single points for the adatom's vibrations in our DFT code, 2 runs (49 atoms): 27 to 29 s each on one H100.", "rev-vdW-DF2 scan of a sheet's lattice constant in our DFT code (3 atoms): 22 s on 8 vCPUs (AMD EPYC).", "rev-vdW-DF2 relaxation of a clean slab in our DFT code, 2 runs (48 atoms): 13 to 74 s each on 16 vCPUs (AMD EPYC).", "rev-vdW-DF2 single point of a clean slab, with the search for lower states, in our DFT code (48 atoms): 49 s on 16 vCPUs (AMD EPYC).", "rev-vdW-DF2 states of a free atom in our DFT code (1 atoms): 22 s on 8 vCPUs (AMD EPYC).", "rev-vdW-DF2 points that settle a minimum, and its search for lower states, in our DFT code, 3 runs (49 atoms): 30 to 47 s each on one H100.", "rev-vdW-DF2 points that settle a saddle, and its search for lower states, in our DFT code, 2 runs (49 atoms): 45 to 49 s each on one H100.", "PBEsol scan of a sheet's lattice constant in our DFT code (3 atoms): 14 s on 8 vCPUs (AMD EPYC).", "PBEsol relaxation of a clean slab in our DFT code, 2 runs (48 atoms): 9 to 67 s each on 16 vCPUs (AMD EPYC).", "PBEsol single point of a clean slab, with the search for lower states, in our DFT code (48 atoms): 39 s on 16 vCPUs (AMD EPYC).", "PBEsol states of a free atom in our DFT code (1 atoms): 13 s on 8 vCPUs (AMD EPYC).", "PBEsol points that settle a minimum, and its search for lower states, in our DFT code, 3 runs (49 atoms): 26 to 39 s each on one H100.", "PBEsol points that settle a saddle, and its search for lower states, in our DFT code, 2 runs (49 atoms): 34 to 38 s each on one H100.", "HSE06+D3(BJ) single point of a clean slab, with the search for lower states, in our DFT code (48 atoms): 41 s on one H200.", "HSE06+D3(BJ) states of a free atom in our DFT code (1 atoms): 27 s on 8 vCPUs (AMD EPYC).", "HSE06+D3(BJ) single point of a clean slab, for its band edges, in our DFT code (48 atoms): 15 s on one H200.", "HSE06+D3(BJ) single points, with the search for lower states, in our DFT code (49 atoms): 78 s on one H100."]}